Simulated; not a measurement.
{"formula": "LaInBr4", "space_group": "R-3m", "property": "effective masses", "method": {"name": "r²SCAN+rVV10 without spin–orbit coupling or phonons, as the bare bands' conductivity masses, averaged over each edge's carriers at 300 K", "program": "The DFT code and BoltzTraP2 26.3.1"}, "notes": ["A carrier's mass is the harmonic mean over directions.", "The distance to the next band is the least at one k-point, among the states within 0.1 eV of the edge.", "A density-of-states mass gives the effective density of states at 300 K, and can lie under the conductivity mass where a band isn't parabolic.", "Spin–orbit coupling on its heavy atoms can change the masses markedly.", "Values are capped at 50 mₑ. A heavier mass is only rough, and the interpolation's noise can make it far too light.", "Coordinates of k are in the reciprocal axes of the conventional cell.", "The remaining notes are on the crystal's structure and ground state.", "The gap of a halide in r²SCAN+rVV10 is typically 25 to 35% too narrow, by our tests."], "caution": "Some of these results are doubtful; see the notes after them.", "structure": {"cell": {"a": 5.285, "c": 25.46}, "sites": [["La", "3a", 0, 0, 0], ["In", "3b", 0, 0, 0.5], ["Br", "6c", 0, 0, 0.1147], ["Br", "6c", 0, 0, 0.3638]], "relaxed_in": "r²SCAN+rVV10", "starting_structure": "a calculated one from the Alexandria database"}, "values": {"electron_mass_mₑ": "over 50", "electron_masses_by_direction_mₑ": {"in the ab plane": 36, "along c": "over 50"}, "electron_density_of_states_mass_mₑ": 43, "effective_density_of_conduction_states_at_300_K_per_cm3": 7.1e+21, "conduction_bottom_at": "zone-boundary point k = (0, 0.5, 1)", "distance_to_the_next_conduction_band_eV": 0.02, "hole_mass_mₑ": 2.7, "hole_masses_by_direction_mₑ": {"in the ab plane": 2.5, "along c": 3.4}, "hole_density_of_states_mass_mₑ": 7.8, "effective_density_of_valence_states_at_300_K_per_cm3": 5.4e+20, "valence_top_at": "near k = (0.37, 0.25, 0.5)", "distance_to_the_next_valence_band_eV": 1.09}, "ground_state": {"method": "r²SCAN+rVV10", "program": "dft", "energy_above_hull_meV_per_atom": 78, "magnetic_order": "none"}, "notes_on_the_results": {"notes": ["Electrons, whose edge lies at the zone-boundary point k = (0, 0.5, 1): 35.9 mₑ in the ab plane and 840 along c, with a harmonic mean of 53. Their density-of-states mass, with all bands and valleys, is 43.1 mₑ. At the edge's own wavevector, the next band lies 0.03 eV higher. Among the states within 0.1 eV of the edge, that vertical distance falls to about 0.02 eV.", "HSE06 puts the conduction bottom at zone-boundary point k = (0.5, 0, 0.5), so the electrons' masses may differ from these.", "The remaining notes are on the crystal's structure and ground state.", "The crystal's relaxation began in space group C2/m with 6 atoms in the primitive cell, and ended within 0.03 Å of the higher symmetry of space group R-3m.", "The crystal's strongest bonds, judged by their lengths, formed layers before its relaxation, and now form a three-dimensional network."], "on_the_method": {"known_error": "We have no test on bands as narrow as its electrons', whose masses depend strongly on the functional, and whose real carriers often hop as small polarons, while in our tests the holes' masses of nine semiconductors were 13% off HSE06's."}}, "run_times": {"this_property": ["r²SCAN+rVV10 single point with band energies, 2 runs (6 atoms, 49 k-points): 4 s (bands at 35 k-points) and 7 s (bands at 2 k-points) on 4 vCPUs.", "r²SCAN+rVV10 single point with band energies, 4 runs (6 atoms, 49 k-points): from 6 s (bands at 208 k-points) to 15 s (bands at 164 k-points) on 16 vCPUs (Intel Xeon), summing to 39 s.", "BoltzTraP2, band interpolation and Boltzmann transport (6 atoms, 10 bands, 375 irreducible k-points): 7 s on 4 vCPUs (Intel Xeon).", "Together these used 12 vCPU-minutes."]}}